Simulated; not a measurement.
{"formula": "YSc2Cu2Ga2", "space_group": "R-3m", "property": "Bader charges", "method": {"name": "r²SCAN, with Bader's analysis of the density", "program": "our DFT code", "known_error": "In our tests on over 100 crystals, our DFT code's and VASP's mean charges of an element differed by 0.01 e in the median, and by about 0.3 e at most, in perchlorates, where our DFT code's match a calculation with all the electrons."}, "notes": ["A Bader charge is not an oxidation state: in a salt it's usually smaller, and in an alloy it also counts how the atoms share the space.", "Our own script averages the atoms' charges, and gives any maximum of the density on a bond between two like atoms of a non-metal or metalloid to those atoms.", "Electrons between the atoms, as in an electride, count as an atom's unless the density has a maximum there."], "values": {"mean_charges_e": {"Y": 1.72, "Sc": 1.37, "Cu": -0.91, "Ga": -1.32}, "mean_basin_volumes_Å3": {"Y": 16.7, "Sc": 13.2, "Cu": 20.3, "Ga": 25.1}}, "structure": {"cell": {"a": 4.276, "c": 25.361}, "sites": [["Y", "3a", 0, 0, 0], ["Sc", "6c", 0, 0, 0.1286], ["Cu", "6c", 0, 0, 0.4113], ["Ga", "6c", 0, 0, 0.2542]], "relaxed_in": "r²SCAN", "starting_structure": "a calculated one from the Alexandria database"}, "ground_state": {"method": "r²SCAN", "program": "our DFT code", "energy_above_hull_meV_per_atom": 71, "magnetic_order": "none"}, "run_times": {"this_property": ["Our DFT code, r²SCAN single point with Bader charges (7 atoms, 722 k-points): 13 s on 4 vCPUs (AMD EPYC)."]}}